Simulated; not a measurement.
{"formula": "(NH4)2SnCl6", "space_group": "Fm-3m", "property": "refractive index and optical absorption", "method": {"name": "r²SCAN+rVV10 by independent particles, moved to HSE06's gap, without excitons, local fields, phonons or spin–orbit coupling", "program": "dft", "known_error": "In our tests on three crystals of molecules or rare-gas atoms the refractive index was 6 to 9% too high, partly because their relaxed cells are denser than the measured ones."}, "notes": ["The onsets rest on HSE06's gap, which is too narrow in such crystals, and leave out excitons, which lower a real edge and so take back much of that error, or reverse it. In our two tests, that gap lay 0.3 and 0.4 eV above the measured edge of absorption.", "The remaining notes are on the crystal's structure and ground state.", "In a crystal of molecules, the gap in r²SCAN+rVV10 was typically 35 to 45% narrower than by G₀W₀ in our tests."], "structure": {"cell": {"a": 10.051}, "sites": [["N", "8c", 0.25, 0.25, 0.25], ["H", "32f", 0.1912, 0.1912, 0.1912], ["Sn", "4a", 0, 0, 0], ["Cl", "24e", 0.2428, 0, 0]], "relaxed_in": "r²SCAN+rVV10", "starting_structure": "a calculated one from the Materials Project"}, "values": {"refractive_index_at_long_wavelengths": 1.73, "electronic_permittivity": 3.0, "refractive_index_at_589_nm": 1.76, "abbe_number": 36, "onset_of_direct_absorption_at_1_per_μm_eV": 4.36, "onset_above_band_gap_eV": 0.5, "onset_of_direct_absorption_at_10_per_μm_eV": 5.12, "direct_absorption_at_589_nm_per_μm": 0, "efficiency_of_an_ideal_solar_cell_0.5_μm_thick_by_direct_absorption_percent": 0.0}, "measured": ["Measured: refractive index 1.688 (powder, at 589 nm, grain immersion in white light).", "Measured: refractive index 1.678 (single crystal, at 589 nm)."], "ground_state": {"method": "r²SCAN+rVV10", "program": "dft", "energy_above_hull_meV_per_atom": 15, "magnetic_order": "none"}, "notes_on_the_results": {"notes": ["Every transition is moved up by 0.87 eV, which makes the least direct gap 3.87 eV, as in HSE06. That is also its band gap.", "The transition across r²SCAN+rVV10's least direct gap, at Γ, is forbidden or nearly so: its Kane energy 2|p|²/m is under 0.01 eV. The first transition at that point whose mean Kane energy is 1 eV or more lies 0.48 eV higher.", "Direct absorption that is under 1 per μm, but can still matter in a thick piece, begins at the least direct gap of 3.87 eV.", "Up to 11 eV, the mean ε₂, smoothed by 0.1 eV, has peaks of 0.92 at 5.3 eV, 3.9 at 8.1 eV and 7.2 at 10.1 eV.", "The remaining notes are on the crystal's structure and ground state.", "The crystal lies 15 meV per atom above another structure of this formula, a measured one (COD 9013381) in space group Fm-3m too but with its atoms arranged differently."]}, "run_times": {"this_property": ["HSE06 single point with band energies (17 atoms, 3×3×3 k-mesh, bands at 3 k-points): 14 s on 16 vCPUs (Intel Xeon).", "r²SCAN+rVV10 single point with independent-particle optics (17 atoms, 4×4×4 k-mesh, 91 bands, k·p interpolation between the k-points): 29 s on 4 vCPUs (Intel Xeon).", "r²SCAN+rVV10 single point with independent-particle optics (17 atoms, 4×4×4 k-mesh, 1 k-point for the optics, 28 empty bands): 26 s on 4 vCPUs (Intel Xeon).", "Together these used 7.4 vCPU-minutes."]}}